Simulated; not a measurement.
{"formula": "Ca2Pd4Ga3Ge", "space_group": "P-4m2", "property": "Bader charges", "method": {"name": "r²SCAN, with Bader's analysis of the density", "program": "our DFT code", "known_error": "In our tests on over 100 crystals, our DFT code's and VASP's mean charges of an element differed by 0.01 e in the median, and by about 0.3 e at most, in perchlorates, where our DFT code's match a calculation with all the electrons."}, "notes": ["Sites are numbered by element in the order of the structure's list, and are given only where an element's atoms differ by 0.05 e or more.", "A Bader charge is not an oxidation state: in a salt it's usually smaller, and in an alloy it also counts how the atoms share the space.", "Our own script averages the atoms' charges, and gives any maximum of the density on a bond between two like atoms of a non-metal or metalloid to those atoms.", "Electrons between the atoms, as in an electride, count as an atom's unless the density has a maximum there."], "values": {"mean_charges_e": {"Ca": 1.45, "Pd": -0.88, "Ga": 0.23, "Ge": -0.05}, "charges_of_unlike_sites_e": {"Pd1": -0.73, "Pd2": -0.72, "Pd3": -1.04, "Ga1": 0.29, "Ga2": 0.19}, "mean_basin_volumes_Å3": {"Ca": 14.0, "Pd": 22.7, "Ga": 16.7, "Ge": 18.9}}, "structure": {"cell": {"a": 4.254, "c": 10.377}, "sites": [["Ca", "2g", 0, 0.5, 0.2538], ["Pd", "1a", 0, 0, 0], ["Pd", "1b", 0.5, 0.5, 0], ["Pd", "2g", 0, 0.5, 0.6327], ["Ga", "1c", 0.5, 0.5, 0.5], ["Ga", "2g", 0, 0.5, 0.8714], ["Ge", "1d", 0, 0, 0.5]], "relaxed_in": "r²SCAN", "starting_structure": "a calculated one from the Alexandria database"}, "ground_state": {"method": "r²SCAN", "program": "our DFT code", "energy_above_hull_meV_per_atom": 44, "magnetic_order": "none"}, "run_times": {"this_property": ["Our DFT code, r²SCAN single point with Bader charges (10 atoms, 486 k-points): 46 s on 4 vCPUs (AMD EPYC)."]}}